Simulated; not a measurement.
{"title": "On amorphous HfF₄, Hacac hands one acac to one Hf atom, and leaves with one of the surface's halogen atoms", "sort": "barrier of a ligand exchange", "process": "A model of a step in thermal atomic layer etching. Materials and reagents are varied systematically, so this pair needn't be a known or workable etch.", "equation": "F* + Hacac → acac* + HF", "notation": "A star marks what is bound to the surface. Each gas is the one written molecule, though some would condense or form dimers, as those of Al and Ga do strongly. acac is acetylacetonate.", "surface": "amorphous HfF₄. The reacting atom is one of the top Hf atoms, chosen for its low coordination. It starts with 6 F as neighbours, of which 2 F are terminal. Only paths that hand the ligand to that atom were searched.", "series": [{"series": "On fluorides and fluorinated surfaces, Hacac hands one acac to a metal atom, and leaves with one of the surface's halogen atoms", "what_changes": "the surface", "here": "amorphous HfF₄"}, {"series": "On surfaces of HfF₄, Hacac hands one acac to a metal atom, and leaves with one of the surface's halogen atoms", "what_changes": "the face or the site", "here": "amorphous HfF₄"}, {"series": "On amorphous HfF₄, HL hands one L to one Hf atom, and leaves with one of the surface's halogen atoms", "what_changes": "the ligand L", "here": "acac"}], "method": {"slab": "The slab is the lowest of 16 melts that were quenched within about 25 ps by the learned potential PET-MAD with D3(BJ). Both its sides were relaxed in r²SCAN+rVV10 before its lowest atoms were held. For this record DFT relaxed all but the 41 held atoms of the slab's 105 (Hf₂₁F₈₄), in a periodic cell of 11.80 by 11.80 Å at 90° (1.39 nm²) that is 27.5 Å high.", "dft": "Plane-wave PAW DFT, with a cutoff of 570 eV (around which the plane waves fade out), the Γ point alone, Gaussian smearing of 0.02 eV and a dipole correction. Each gas is one molecule in a box, at the same cutoff. Structures were converged on r²SCAN+rVV10's own forces, to 0.03 eV/Å unless a doubt says otherwise, by our optimiser, in which a learned potential only chooses the next point. Each energy is then a single point with a search for lower electronic states, magnetic ones included. The values in HSE06-D3(BJ), rev-vdW-DF2, RPBE and ωB97M-V are such single points on r²SCAN+rVV10's structures, and not those methods' own minima or saddles. RPBE has no dispersion term, so can put a state that dispersion binds, as it does a large adsorbed molecule, far too high.", "search": "Paths were searched with the potential PET-MAD (PET-MAD-S 1.6, learned from r²SCAN without spin), with D3(BJ) added. From 28 choices of reacting atoms it relaxed 344 poses with the bonds half made, tried to climb from 52 of them to saddles, and drove the bonds from 20 other starts, and found 21 paths, repeats included. The choices were of these sorts: H goes to a terminal F of the same Hf atom; H goes to a bridging F of the same Hf atom; H goes to a bridging F that isn't bonded to that Hf atom; H goes to a terminal F that isn't bonded to that Hf atom. 2 of the lowest paths were then tried in DFT. The record gives one that runs downhill from the gas if there is one, and otherwise the lowest, preferring those without side reactions. Each saddle has a negative curvature in DFT, and was followed down on both sides. A lower path, or another reaction altogether, may exist. Any barrier between the gas and the path's start wasn't searched for in DFT. Where a path's products lie above its saddle, it was ranked mostly by their energy in the potential. The potential also searched for deeper bound states, from about 30 starts in which the ligand had already passed. In r²SCAN+rVV10, none had a rise to the products over 0.1 eV above the path's largest.", "zero_point_terms": "They are harmonic, from the vibrations of 12 atoms at and around the reacting bonds, with all the others held. None is given for a value whose free molecule isn't wholly among those atoms.", "warnings": "The optimiser's points go through the program's interface for dynamics, which can warn of a trajectory's energy whenever the search jumps to an unrelated structure. A real change of electronic state at a given structure shows against its single point, and is then listed as a doubt."}, "known_errors": ["This sort missed our check against the temperatures at which chlorosilanes begin to exchange Cl for F on fluoride powders, which tests only an order. Over 14 cases, the path's highest point over the free reagent in r²SCAN+rVV10 put 16 of 22 like pairs (73%) in the measured order, where the mark was 75% and chance gives 50%. No other reagent or sort of surface was tested. Si(CH₃)₄, which doesn't react, lay above SiCl₄ on 5 of the 5 fluorides that have both values, where the mark was 5 of 6. No single step's measured barrier was found.", "A search with twice the effort and another seed led DFT to a highest saddle or a product over 0.1 eV lower in 8 of 28 repeated cases (by up to 1.19 eV), and to another sort of outcome in 3. On bare oxides alone, it found a lower one in 4 of 7. A finer k-mesh changed 14 cases' energies by 0.003 eV on average (0.4% of their mean size), and by at most 0.01.", "Molecules and crystals passed our check of the changes between like cases, against measured or tabulated enthalpies, which include the vibrations that these energies lack. r²SCAN+rVV10's mean errors, with their shares of the enthalpies' mean size, were 0.17 eV (5%) for 19 sublimations of halides, 0.10 eV (9%) for 13 gaseous dimers and adducts, 0.31 eV (33%) for 9 gas reactions that each exchange two to four F for Cl (half of it from InF₃ alone) and 0.33 eV (35%) for 4 reactions that form gaseous acetylacetonates. In the first two groups its values mostly lie above the enthalpies. On r²SCAN+rVV10's structures the four shares were 4, 8, 50 and 52% in HSE06-D3(BJ); 11, 10, 39 and 46% in rev-vdW-DF2; 43, 42, 41 and 53% in RPBE; 4, 5, 35 and 24% in ωB97M-V.", "Energies are electronic ones, extrapolated to no smearing, with no zero-point, thermal or entropy terms and no spin–orbit coupling. They hold for this slab and coverage, and the slab's size wasn't varied for this case."], "doubts": ["An amorphous surface has many unlike sites, and this is one site of one small model.", "Some of these results are doubtful; see the notes after them."], "reacting_bonds": {"site_and_mechanism": "H goes to a terminal F of the same Hf atom", "bonds_to_form": ["O107–Hf101", "H106–F29"], "bonds_to_break": ["H106–O113"], "bonds_free_to_break_or_stay": ["F29–Hf101"]}, "outcome": "One saddle was found on the path. The step's largest rise is from the adsorbed complex to the products apart.", "values": [{"quantity": "barrier", "definition": "The energy of the saddle less that of the adsorbed complex. The path itself starts 0.44 eV above the latter, and no barrier between those two was calculated.", "eV": {"r²SCAN+rVV10": 0.76, "HSE06-D3(BJ)": 0.83, "rev-vdW-DF2": 0.77, "RPBE": 0.96, "ωB97M-V": 0.8}, "agreement": "The slab's 4 methods with dispersion span 0.07 eV, or 9% of r²SCAN+rVV10's value.", "zero_point_term_to_add_eV": {"r²SCAN+rVV10": -0.12}}, {"quantity": "saddle's energy from the gas", "definition": "The energy of the saddle less that of the reactants apart. It's negative where the saddle lies below the gas's level.", "eV": {"r²SCAN+rVV10": -1.06, "HSE06-D3(BJ)": -0.86, "rev-vdW-DF2": -0.73, "RPBE": 0.49, "ωB97M-V": -1.02}, "agreement": "The slab's 4 methods with dispersion agree on the sign, and span 0.33 eV, or 31% of r²SCAN+rVV10's value. RPBE, without dispersion, has the opposite sign to r²SCAN+rVV10."}, {"quantity": "reverse barrier", "definition": "The energy of the saddle less that of the path's end.", "eV": {"r²SCAN+rVV10": 0.17, "HSE06-D3(BJ)": 0.17, "rev-vdW-DF2": 0.14, "RPBE": 0.11, "ωB97M-V": 0.22}, "agreement": "The slab's 4 methods with dispersion span 0.08 eV, or 47% of r²SCAN+rVV10's value.", "zero_point_term_to_add_eV": {"r²SCAN+rVV10": -0.09}}, {"quantity": "largest rise", "definition": "Each method's own largest rise from one state to a later one, between the reactants and the products, among the states that it calculated. In r²SCAN+rVV10 it's from the adsorbed complex to the products apart.", "eV": {"r²SCAN+rVV10": 1.01, "HSE06-D3(BJ)": 0.87, "rev-vdW-DF2": 0.88, "RPBE": 0.96, "ωB97M-V": 0.93}, "agreement": "The slab's 4 methods with dispersion span 0.14 eV, or 14% of r²SCAN+rVV10's value.", "zero_point_term_to_add_eV": {"r²SCAN+rVV10": -0.12}}, {"quantity": "adsorption energy", "definition": "The energy of the adsorbed complex less that of the reactants apart. It's negative where the gas binds, before it reacts. Only places near the reacting sites were searched.", "eV": {"r²SCAN+rVV10": -1.82, "HSE06-D3(BJ)": -1.69, "rev-vdW-DF2": -1.5, "RPBE": -0.48, "ωB97M-V": -1.82}, "agreement": "The slab's 4 methods with dispersion agree on the sign, and span 0.32 eV, or 18% of r²SCAN+rVV10's value. RPBE, without dispersion, has the same sign as r²SCAN+rVV10."}, {"quantity": "reaction energy", "definition": "The energy of the products apart less that of the reactants apart. It's negative where the step releases energy. The surface after was relaxed from this path's end, and may not be in its lowest form.", "eV": {"r²SCAN+rVV10": -0.81, "HSE06-D3(BJ)": -0.82, "rev-vdW-DF2": -0.62, "RPBE": 0.0, "ωB97M-V": -0.9}, "agreement": "The slab's 4 methods with dispersion agree on the sign, and span 0.28 eV, or 35% of r²SCAN+rVV10's value."}, {"quantity": "reaction energy before anything leaves", "definition": "The energy of the path's end less that of the reactants apart.", "eV": {"r²SCAN+rVV10": -1.23, "HSE06-D3(BJ)": -1.03, "rev-vdW-DF2": -0.87, "RPBE": 0.38, "ωB97M-V": -1.24}, "agreement": "The slab's 4 methods with dispersion agree on the sign, and span 0.37 eV, or 30% of r²SCAN+rVV10's value. RPBE, without dispersion, has the opposite sign to r²SCAN+rVV10."}, {"quantity": "desorption energy of what leaves", "definition": "The energy of the products apart less that of the path's end. It includes the surface's relaxation afterwards, and no barrier to it was searched for.", "eV": {"r²SCAN+rVV10": 0.42, "HSE06-D3(BJ)": 0.21, "rev-vdW-DF2": 0.24, "RPBE": -0.38, "ωB97M-V": 0.35}, "agreement": "The slab's 4 methods with dispersion agree on the sign, and span 0.21 eV, or 50% of r²SCAN+rVV10's value. RPBE, without dispersion, has the opposite sign to r²SCAN+rVV10.", "zero_point_term_to_add_eV": {"r²SCAN+rVV10": -0.09}}, {"quantity": "reaction energy once the surface has settled", "definition": "The same equation's energy, with the surface after in the lowest form that a separate search found for the ligand on that atom. It was relaxed by DFT, at a cutoff of 570 eV throughout, and no path to it was calculated. This record's doubts don't cover that form.", "eV": {"r²SCAN+rVV10": -0.92, "rev-vdW-DF2": -0.79, "RPBE": -0.19, "HSE06-D3(BJ)": -0.99, "ωB97M-V": -1.0}, "agreement": "The slab's 4 methods with dispersion agree on the sign, and span 0.21 eV, or 23% of r²SCAN+rVV10's value. RPBE, without dispersion, has the same sign as r²SCAN+rVV10."}], "rate_constants": {"about": "log₁₀ of rates in s⁻¹ over one saddle at one site, by harmonic transition-state theory. Each takes its method's energies, and r²SCAN+rVV10's quantum vibrations of the atoms that the zero-point terms cover, with those under 50 cm⁻¹ raised to that. The spread is that of the methods with dispersion. It isn't the whole error, since tunnelling, other paths, anharmonic motion and the other atoms' entropy are left out. None is given where a barrier is too low for the theory, or from a molecule that the method binds by under 3kT. They haven't been checked against measurements, and aren't rates of growth or etching.", "tables": [{"of": "From the adsorbed complex over the saddle. The molecule can desorb instead, so this doesn't rank gases by how readily they react. The products lie above this saddle, so the whole step can be far slower.", "rates": [{"celsius": 150, "log10_per_second": {"r²SCAN+rVV10": 4.5, "HSE06-D3(BJ)": 3.7, "rev-vdW-DF2": 4.4, "RPBE": 2.1, "ωB97M-V": 4.0}, "spread_in_decades": 0.8}, {"celsius": 250, "log10_per_second": {"r²SCAN+rVV10": 6.0, "HSE06-D3(BJ)": 5.3, "rev-vdW-DF2": 5.9, "RPBE": 4.0, "ωB97M-V": 5.6}, "spread_in_decades": 0.7}, {"celsius": 350, "log10_per_second": {"r²SCAN+rVV10": 7.0, "HSE06-D3(BJ)": 6.4, "rev-vdW-DF2": 6.9, "RPBE": 5.4, "ωB97M-V": 6.7}, "spread_in_decades": 0.6}]}, {"of": "Backwards from the path's end over the saddle. The molecule can desorb instead, so this doesn't rank gases by how readily they react.", "rates": [{"celsius": 150, "log10_per_second": {"r²SCAN+rVV10": 11.5, "HSE06-D3(BJ)": 11.5, "rev-vdW-DF2": 11.9, "RPBE": null, "ωB97M-V": 10.9}, "spread_in_decades": 1.0}, {"celsius": 250, "log10_per_second": {"r²SCAN+rVV10": 11.7, "HSE06-D3(BJ)": null, "rev-vdW-DF2": 12.0, "RPBE": null, "ωB97M-V": 11.2}}, {"celsius": 350, "log10_per_second": {"r²SCAN+rVV10": 11.8, "HSE06-D3(BJ)": null, "rev-vdW-DF2": null, "RPBE": null, "ωB97M-V": 11.4}}]}]}, "states": {"about": "All of these are r²SCAN+rVV10's, unless a key names another method. An atom's number is its place in the cell, and a bonded neighbour is any atom within about 1.3 times the sum of the covalent radii, which at a saddle can be a mere contact. Energies count from the surface before the step, with any arriving gas far away. An imaginary wavenumber is from DFT's curvature along a direction that the optimiser's model gave, so its size is a lower limit. Stiff vibrations are the harmonic ones above 1300 cm⁻¹, of the atoms around the reacting bonds alone. A slab's gap and edges are those of the whole thin slab at its k-points, surface states and underside included, so they aren't the material's own. Where a molecule has no bound empty level, its LUMO is a state of its box. The dipole is the whole cell's, and is positive where its positive end is on top.", "in_order": [{"state": "the surface before the step", "is": "a minimum", "lengths_Å": {"F29–Hf101": 1.88}, "bonded_neighbours_Å": {"F29": "Hf101 1.88", "Hf101": "F58 1.88, F29 1.88, F81 2.06, F43 2.08, F40 2.08, F64 2.14"}, "bader_charges_e": {"F29": -0.68, "Hf101": 2.89}, "gap_eV": {"r²SCAN+rVV10": 6.51, "HSE06-D3(BJ)": 8.09}, "band_edges_from_the_vacuum_eV": {"r²SCAN+rVV10": {"highest_filled": -10.42, "lowest_empty": -3.9}, "HSE06-D3(BJ)": {"highest_filled": -11.54, "lowest_empty": -3.45}}, "dipole_e_Å": 0.31}, {"state": "the arriving gas", "is": "a molecule of C₅H₈O₂", "lengths_Å": {"H106–O113": 1.03}, "stiff_vibrations_per_cm": [1336, 1555, 1634, 2609], "bonded_neighbours_Å": {"H106": "O113 1.03", "O107": "C108 1.25", "O113": "H106 1.03, C111 1.31"}, "bader_charges_e": {"H106": 0.64, "O107": -1.2, "O113": -1.2}, "homo_lumo_gap_eV": {"r²SCAN+rVV10": 4.08, "HSE06-D3(BJ)": 4.96}}, {"state": "the adsorbed complex", "is": "a minimum off the path, the lowest that was found with the gas whole, which may lie at another site", "energy_eV": -1.82, "lengths_Å": {"H106–O113": 0.98, "O107–Hf101": 2.08, "H106–F58": 1.92}, "stiff_vibrations_per_cm": [1382, 1389, 1528, 3428], "bonded_neighbours_Å": {"F58": "Hf101 1.94", "Hf101": "F29 1.89, F58 1.94, F43 2.10, F64 2.12, F81 2.16, F40 2.24, O107 2.08", "H106": "O113 0.98", "O107": "C108 1.28, Hf101 2.08", "O113": "H106 0.98, C111 1.30"}, "bader_charges_e": {"F58": -0.72, "Hf101": 2.9, "H106": 0.66, "O107": -1.28, "O113": -1.18, "sum over the atoms from the gas": 0.16}, "gap_eV": {"r²SCAN+rVV10": 3.77, "HSE06-D3(BJ)": 4.61}, "dipole_e_Å": 1.43}, {"state": "the path's start", "is": "a minimum", "energy_eV": -1.37, "lengths_Å": {"O107–Hf101": 2.1, "H106–F29": 2.62, "H106–O113": 0.97, "F29–Hf101": 1.93}, "other_bonds_since_the_reactants": "Hf101–O113 formed"}, {"state": "the saddle", "is": "a saddle", "energy_eV": -1.06, "lengths_Å": {"O107–Hf101": 2.07, "H106–F29": 1.22, "H106–O113": 1.13, "F29–Hf101": 2.13}, "angles_deg": {"F29–Hf101–O107": 95, "O113–H106–F29": 140, "Hf101–F29–H106": 83}, "imaginary_wavenumber_per_cm": 437, "stiff_vibrations_per_cm": [1373, 1530, 1809], "bonded_neighbours_Å": {"F29": "H106 1.22, Hf101 2.13", "Hf101": "F58 1.92, F64 2.10, F43 2.11, F29 2.13, F81 2.13, F40 2.27, O107 2.07, O113 2.29, H106 2.32", "H106": "O113 1.13, F29 1.22, Hf101 2.32", "O107": "C108 1.27, Hf101 2.07", "O113": "H106 1.13, C111 1.33, Hf101 2.29"}, "bader_charges_e": {"F29": -0.73, "Hf101": 2.89, "H106": 0.69, "O107": -1.23, "O113": -1.26}, "gap_eV": {"r²SCAN+rVV10": 3.79, "HSE06-D3(BJ)": 4.64}, "dipole_e_Å": 1.58}, {"state": "the path's end", "is": "a minimum", "energy_eV": -1.23, "lengths_Å": {"O107–Hf101": 2.07, "H106–F29": 0.96, "H106–O113": 1.67, "F29–Hf101": 2.39}, "stiff_vibrations_per_cm": [1343, 1516, 3429], "bonded_neighbours_Å": {"F29": "H106 0.96, Hf101 2.39", "Hf101": "F58 1.91, F64 2.11, F43 2.12, F81 2.15, F40 2.25, F29 2.39, O107 2.07, O113 2.13", "H106": "F29 0.96", "O107": "C108 1.28, Hf101 2.07", "O113": "C111 1.30, Hf101 2.13"}, "bader_charges_e": {"F29": -0.75, "Hf101": 2.87, "H106": 0.75, "O107": -1.23, "O113": -1.27}, "gap_eV": {"r²SCAN+rVV10": 3.82, "HSE06-D3(BJ)": 4.66}, "dipole_e_Å": 1.46, "other_bonds_since_the_reactants": "Hf101–O113 formed"}, {"state": "the surface after the step", "is": "a minimum", "lengths_Å": {"O107–Hf101": 2.06}, "stiff_vibrations_per_cm": [1350, 1543], "bonded_neighbours_Å": {"Hf101": "F58 1.91, F64 2.08, F43 2.10, F81 2.15, F40 2.28, O113 2.02, O107 2.06", "O107": "C108 1.28, Hf101 2.06", "O113": "C111 1.30, Hf101 2.02"}, "bader_charges_e": {"Hf101": 2.87, "O107": -1.23, "O113": -1.25}, "gap_eV": {"r²SCAN+rVV10": 3.76, "HSE06-D3(BJ)": 4.59}, "band_edges_from_the_vacuum_eV": {"r²SCAN+rVV10": {"highest_filled": -6.74, "lowest_empty": -2.99}, "HSE06-D3(BJ)": {"highest_filled": -7.24, "lowest_empty": -2.65}}, "dipole_e_Å": 1.46, "other_bonds_since_the_reactants": "Hf101–O113 formed"}, {"state": "the leaving gas", "is": "a molecule of HF", "lengths_Å": {"H106–F29": 0.92}, "stiff_vibrations_per_cm": [4093], "bonded_neighbours_Å": {"F29": "H106 0.92", "H106": "F29 0.92"}, "bader_charges_e": {"F29": -0.72, "H106": 0.72}, "homo_lumo_gap_eV": {"r²SCAN+rVV10": 9.74, "HSE06-D3(BJ)": 10.74}}]}, "structures": {"about": "Positions in Å of the reacting groups and the atoms that hold them, with the vacuum along +z. The minima and saddles are r²SCAN+rVV10's. The slab is periodic in its plane, so two bonded atoms may be printed a cell apart.", "the path's start": "F29 11.56 6.39 16.11; F40 10.10 8.55 15.57; F43 10.88 7.15 13.65; F58 8.44 4.98 15.11; F64 8.48 7.22 13.84; F81 10.75 4.74 14.23; Hf101 9.81 6.35 15.29; H106 10.90 3.96 16.86; O107 8.71 6.82 17.01; C108 7.98 6.20 17.83; C109 6.84 6.94 18.42; C110 8.18 4.84 18.21; C111 9.23 4.06 17.84; C112 9.48 2.68 18.33; O113 10.14 4.55 17.00; H114 6.56 6.57 19.40; H115 5.98 6.81 17.75; H116 7.06 8.01 18.44; H117 7.46 4.40 18.88; H118 9.57 2.00 17.47; H119 8.67 2.33 18.97; H120 10.42 2.65 18.88", "the saddle": "F29 11.57 6.37 16.28; F40 10.14 8.53 15.58; F43 10.93 7.14 13.72; F58 8.34 5.01 14.98; F64 8.51 7.27 13.79; F81 10.74 4.78 14.21; Hf101 9.71 6.33 15.24; H106 11.10 5.39 16.83; O107 8.58 6.91 16.87; C108 7.98 6.30 17.81; C109 6.84 7.00 18.45; C110 8.36 5.01 18.27; C111 9.45 4.31 17.82; C112 9.87 3.01 18.39; O113 10.18 4.72 16.80; H114 6.63 6.62 19.44; H115 5.96 6.83 17.82; H116 7.02 8.07 18.45; H117 7.78 4.58 19.07; H118 9.80 2.25 17.61; H119 9.26 2.71 19.24; H120 10.92 3.06 18.68", "the path's end": "F29 11.98 6.38 16.01; F40 10.24 8.50 15.64; F43 10.93 7.15 13.72; F58 8.37 5.01 14.98; F64 8.50 7.27 13.80; F81 10.75 4.77 14.21; Hf101 9.71 6.34 15.26; H106 11.79 5.64 16.59; O107 8.49 7.01 16.78; C108 7.90 6.37 17.72; C109 6.78 7.07 18.39; C110 8.28 5.08 18.11; C111 9.46 4.47 17.70; C112 9.91 3.16 18.23; O113 10.26 5.03 16.85; H114 6.48 6.57 19.31; H115 5.93 7.09 17.71; H116 7.06 8.10 18.58; H117 7.68 4.57 18.86; H118 9.98 2.46 17.40; H119 9.22 2.76 18.97; H120 10.91 3.25 18.66"}, "notes_on_the_results": {"doubts": ["The path's start lies 0.44 eV above the adsorbed complex. No path up to it was converged, so a higher saddle may lie there.", "This path leaves the surface 0.11 eV above its lowest form, so its reaction energy, and any rise to its products, overstate what the exchange has to cost."]}, "run_times": ["search for a molecule's low forms with the learned potential OrbMol-v2, 2 runs (2 to 15 atoms): 16 to 105 s each on 8 vCPUs (AMD EPYC).", "search for the step's paths with the learned potential PET-MAD and D3(BJ) (120 atoms): 6,653 s on 16 vCPUs (Intel Xeon).", "r²SCAN+rVV10 relaxation, with the learned potential PET-MAD choosing the steps, 11 runs (105 to 120 atoms): 44 to 333 s each on 16 vCPUs (AMD EPYC, Intel Xeon).", "r²SCAN+rVV10 single point, with a search for lower electronic states, 14 runs (105 to 120 atoms): 84 to 611 s each on 16 vCPUs (AMD EPYC, Intel Xeon, Intel Xeon 6975P-C).", "r²SCAN+rVV10 relaxation of a molecule in the DFT code, with the learned potential PET-MAD choosing the steps, 3 runs (2 to 15 atoms): 15 to 32 s each on 8 vCPUs (AMD EPYC, Intel Xeon).", "r²SCAN+rVV10 single point of a molecule in the DFT code, with a search for lower electronic states, 5 runs (2 to 15 atoms): 14 to 48 s each on 8 vCPUs (AMD EPYC, Intel Xeon).", "r²SCAN+rVV10 search for saddles and their ends in the DFT code, with the learned potential PET-MAD choosing the steps (120 atoms): 1,397 s on 16 vCPUs (Intel Xeon).", "rev-vdW-DF2 single point of a molecule in the DFT code, with a search for lower electronic states, 4 runs (2 to 15 atoms): 14 to 31 s each on 8 vCPUs (AMD EPYC).", "RPBE single point of a molecule in the DFT code, with a search for lower electronic states, 4 runs (2 to 15 atoms): 8 to 18 s each on 8 vCPUs (AMD EPYC).", "HSE06-D3(BJ) single point of a molecule in the DFT code, with a search for lower electronic states, 3 runs (2 to 15 atoms): 13 to 35 s each on 8 vCPUs (AMD EPYC).", "ωB97M-V single point of a molecule in the DFT code, with a search for lower electronic states, 3 runs (2 to 15 atoms): 36 to 111 s each on 8 vCPUs (AMD EPYC).", "rev-vdW-DF2 single point, with a search for lower electronic states, 3 runs (105 to 118 atoms): 50 to 108 s each on 16 vCPUs (AMD EPYC, Intel Xeon).", "RPBE single point, with a search for lower electronic states, 3 runs (105 to 118 atoms): 32 to 53 s each on 16 vCPUs (AMD EPYC).", "HSE06-D3(BJ) single point, with a search for lower electronic states, 2 runs (105 atoms): 20 to 21 s each on one H200.", "ωB97M-V single point, with a search for lower electronic states, 2 runs (105 atoms): 39 to 47 s each on one H200.", "rev-vdW-DF2 single points on 4 structures in the DFT code, with a search for lower electronic states (120 atoms): 456 s on 16 vCPUs (Intel Xeon).", "RPBE single points on 4 structures in the DFT code, with a search for lower electronic states (120 atoms): 537 s on 16 vCPUs (Intel Xeon).", "HSE06-D3(BJ) single points on 4 structures in the DFT code, with a search for lower electronic states (120 atoms): 3,137 s on 16 vCPUs (AMD EPYC).", "ωB97M-V single points on 4 structures in the DFT code, with a search for lower electronic states (120 atoms): 8,399 s on 16 vCPUs (Intel Xeon).", "r²SCAN+rVV10 force constants by finite differences in the DFT code, 5 runs (105 to 120 atoms): 620 to 7,823 s each on 16 vCPUs (AMD EPYC, Intel Xeon).", "r²SCAN+rVV10 force constants by finite differences in the DFT code, 2 runs (2 to 15 atoms): 41 to 205 s each on 8 vCPUs (AMD EPYC).", "search for bound states with the learned potential PET-MAD and D3(BJ) (120 atoms): 453 s on 16 vCPUs (AMD EPYC).", "search for low forms with the learned potential PET-MAD and D3(BJ) (118 atoms): 1,757 s on 16 vCPUs (AMD EPYC).", "HSE06-D3(BJ) single point, with a search for lower electronic states (118 atoms): 629 s on 16 vCPUs (AMD EPYC).", "ωB97M-V single point, with a search for lower electronic states (118 atoms): 3,732 s on 16 vCPUs (Intel Xeon).", "r²SCAN+rVV10 relaxation of a molecule in the DFT code, with the learned potential OrbMol-v2 choosing the steps, 2 runs (2 to 15 atoms): 12 to 28 s each on 16 vCPUs (AMD EPYC).", "HSE06-D3(BJ) single point of a molecule in the DFT code, with a search for lower electronic states (15 atoms): 13 s on one H200.", "ωB97M-V single point of a molecule in the DFT code, with a search for lower electronic states (15 atoms): 21 s on one H200."]}